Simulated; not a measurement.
{"formula": "Ba2N2Te", "space_group": "C2/m", "property": "relaxed structure and formation energy", "method": {"name": "r²SCAN+rVV10", "program": "dft"}, "notes": ["A learned potential took the relaxation's first steps, and DFT finished it. No distortion of lower symmetry was looked for, except any that an order of spins or orbitals brings, so the crystal may be unstable against one.", "The values with spin–orbit coupling rest on a further run, with no atom moved and the spins started along c. All the others leave it out.", "The hull is built from a list of measured and predicted phases of these elements, in the same method. Most of those were relaxed by a learned potential and then loosely by DFT, which in a few left the potential's cell as it was.", "The formation energy is relative to bcc Ba, N₂ molecules and trigonal Te.", "Our list of phases has no other structure of this formula, so none was compared.", "Its gap is called direct or indirect in the zone of the magnetic cell, which is twice as large as the crystal's primitive cell and folds its bands.", "r²SCAN+rVV10 can choose the wrong magnetic order, or give one to a crystal that really has none."], "caution": "Some of these results are doubtful; see the notes after them.", "values": {"formation_energy_eV_per_atom": -1.24, "energy_above_hull_meV_per_atom": 60, "cohesive_energy_eV_per_atom": 4.55, "band_gap_eV": 0.5, "gap_is_direct": false, "least_direct_gap_eV": 0.73, "density_g_per_cm3": 5.18, "volume_Å3_per_atom": 27.59, "magnetic_order": "antiferromagnetic", "kind_of_order_is_decided_in_this_method": true, "net_moment_μB_per_formula_unit": 0.0, "formation_energy_with_spin_orbit_eV_per_atom": -1.238, "band_gap_with_spin_orbit_eV": 0.49, "dimensions_of_bonding": 3, "is_polar": false, "nearest_neighbours_Å": {"N–N": 1.24, "Ba–N": 2.74, "Ba–Te": 3.4}, "neighbours": {"Ba": "5 N (1 at 2.74, 2 at 3.01 and 2 at 3.10 Å) and 3 Te (2 at 3.40 and 1 at 3.45 Å)", "N": "1 N at 1.24 Å and 5 Ba (1 at 2.74, 2 at 3.01 and 2 at 3.10 Å)", "Te": "6 Ba (4 at 3.40 and 2 at 3.45 Å)"}, "shortest_distances_of_other_pairs_Å": {"Ba–Ba": 3.91}, "lowest_mixture_of_other_formulas": [{"formula": "BaN2", "space_group": "C2/c", "share_of_atoms": 0.6, "formation_energy_eV_per_atom": -0.758, "structure_is_from": "the Materials Project"}, {"formula": "BaTe", "space_group": "Fm-3m", "share_of_atoms": 0.4, "formation_energy_eV_per_atom": -2.114, "structure_is_from": "the Materials Project"}], "energy_above_that_mixture_meV_per_atom": 60}, "structure": {"cell": {"a": 8.045, "b": 4.528, "c": 8.226, "beta": 112.98}, "sites": [["Ba", "4i", 0.2207, 0, 0.7149], ["N", "4i", 0.4464, 0, 0.537], ["Te", "2a", 0, 0, 0]], "relaxed_in": "r²SCAN+rVV10", "before_relaxation": {"source": "a calculated one from the Alexandria database", "space_group": "C2/m", "cell": {"a": 8.092, "b": 4.622, "c": 8.343, "beta": 112.7}, "sites": [["Ba", "4i", 0.2258, 0, 0.7185], ["N", "4i", 0.4487, 0, 0.5384], ["Te", "2a", 0, 0, 0]]}}, "notes_on_the_results": {"notes": ["Through its 5 N and 3 Te, Ba shares faces with 3 Ba, edges with 11 Ba, and corners with 3 Ba.", "In r²SCAN+rVV10, a gap as narrow as this crystal's is often half the real one, or less."], "on_the_method": {"known_error": "On compounds with a large volume per atom in our tests, it missed measured formation enthalpies by 0.06 eV per atom and volumes by 1.7% on average. Its competing phases and elements may have used any of our builds. Put on one zero, their energies agreed within 0.13 meV per atom in nine of ten, but about one magnetic run in fifty ended in another state."}}, "run_times": {"relaxation_and_ground_state": ["The learned potential PET-MAD, first guess at the structure, which DFT may not use (5 atoms): 13 s on 4 vCPUs (AMD EPYC).", "r²SCAN+rVV10 single point, 5 runs (5 atoms): from 6 s (64 k-points, spin-polarised) to 11 s (256 k-points, spin-polarised, light settings) on 4 vCPUs, summing to 46 s.", "r²SCAN+rVV10 single point, 8 runs: from 7 s (10 atoms, 120 k-points, spin-polarised, light settings) to 13 s (10 atoms, 128 k-points, spin-polarised, light settings) on 16 vCPUs (AMD EPYC), summing to 81 s.", "r²SCAN+rVV10 relaxation, 3 runs (5 steps): from 6 s (5 atoms, 288 k-points) to 19 s (5 atoms, 256 k-points, spin-polarised) on 16 vCPUs (AMD EPYC), summing to 40 s.", "r²SCAN+rVV10 single point with band energies, 3 runs (10 atoms, spin-polarised): from 8 s (48 k-points, bands at 11 k-points) to 18 s (144 k-points, bands at 142 k-points) on 16 vCPUs, summing to 36 s.", "r²SCAN+rVV10+SOC single point with band energies (10 atoms, 48 k-points, bands at 11 k-points): 15 s on 16 vCPUs (AMD EPYC).", "Together these used 50 vCPU-minutes."]}}